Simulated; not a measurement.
{"formula": "Sc4IrTe", "space_group": "Pnma", "property": "relaxed structure and formation energy", "method": {"name": "r²SCAN", "program": "dft", "known_error": "On alloys and other crystals with few anions or none in our tests, it missed measured formation enthalpies by 0.05 eV per atom and volumes by 1.5% on average. Its competing phases and elements may have used any of our builds. Put on one zero, their energies agreed within 0.13 meV per atom in nine of ten, but about one magnetic run in fifty ended in another state."}, "notes": ["A learned potential took the relaxation's first steps, and DFT finished it. No distortion of lower symmetry was looked for, except any that an order of spins or orbitals brings, so the crystal may be unstable against one.", "The values with spin–orbit coupling rest on a further run, with no atom moved. All the others leave it out.", "The hull is built from a list of measured and predicted phases of these elements, in the same method. Most of those were relaxed by a learned potential and then loosely by DFT, which in a few left the potential's cell as it was.", "In our tests the cohesive energies of 22 transition metals missed by 0.4 eV per atom on average, and a compound carries its elements' errors in proportion.", "The states at the Fermi level are averaged over about 0.1 eV.", "A label such as Sc1 counts that element's sites, in the structure's order.", "The formation energy is relative to hcp Sc (ferromagnetic in r²SCAN, unlike the real metal; the moments lower that metal by about 40 meV per Sc atom), fcc Ir and trigonal Te.", "Our list of phases has no other structure of this formula, so none was compared."], "values": {"formation_energy_eV_per_atom": -0.915, "energy_above_hull_meV_per_atom": 2, "cohesive_energy_eV_per_atom": 5.17, "band_gap_eV": 0.0, "states_at_fermi_level_per_eV_per_atom": 0.72, "unenhanced_sommerfeld_coefficient_mJ_per_K2_per_mol_of_atoms": 1.71, "density_g_per_cm3": 6.36, "volume_Å3_per_atom": 21.75, "magnetic_order": "none", "formation_energy_with_spin_orbit_eV_per_atom": -0.912, "band_gap_with_spin_orbit_eV": 0.0, "states_at_fermi_level_with_spin_orbit_per_eV_per_atom": 0.69, "dimensions_of_bonding": 3, "is_polar": false, "nearest_neighbours_Å": {"Sc–Ir": 2.69, "Sc–Te": 2.98}, "neighbours": {"Sc1": "3 Ir (2 at 2.73 and 1 at 2.86 Å), 1 Te at 2.98 Å and 8 Sc at 3.04 to 3.42 Å", "Sc2": "4 Te (2 at 3.00 and 2 at 3.02 Å), 6 Sc (2 at 3.23, 2 at 3.25 and 2 at 3.52 Å) and 1 Ir at 3.27 Å", "Sc3": "3 Ir (2 at 2.74 and 1 at 2.87 Å), 8 Sc at 3.28 to 3.50 Å and 2 Te at 3.33 Å", "Sc4": "2 Ir at 2.69 Å (91° apart), 2 Te at 2.99 and 3.05 Å and 8 Sc at 3.04 to 3.52 Å", "Ir": "9 Sc (8 at 2.69 to 2.87 and 1 at 3.27 Å)", "Te": "9 Sc at 2.98 to 3.33 Å"}, "shortest_distances_of_other_pairs_Å": {"Ir–Ir": 3.85}, "lowest_mixture_of_other_formulas": [{"formula": "Sc11Ir4", "space_group": "Fm-3m", "share_of_atoms": 0.625, "formation_energy_eV_per_atom": -0.746, "structure_is_from": "the Materials Project"}, {"formula": "ScTe", "space_group": "P6_3/mmc", "share_of_atoms": 0.25, "formation_energy_eV_per_atom": -1.342, "structure_is_from": "the Materials Project"}, {"formula": "Sc2Te", "space_group": "Pnma", "share_of_atoms": 0.125, "formation_energy_eV_per_atom": -0.924, "structure_is_from": "the Materials Project"}], "energy_above_that_mixture_meV_per_atom": 2}, "structure": {"cell": {"a": 7.511, "b": 3.846, "c": 18.065}, "sites": [["Sc", "4c", 0.0014, 0.25, 0.0668], ["Sc", "4c", 0.0447, 0.25, 0.7896], ["Sc", "4c", 0.1367, 0.25, 0.5467], ["Sc", "4c", 0.1455, 0.25, 0.353], ["Ir", "4c", 0.2548, 0.25, 0.9483], ["Te", "4c", 0.2614, 0.25, 0.1912]], "relaxed_in": "r²SCAN", "before_relaxation": {"source": "a calculated one from the Alexandria database", "space_group": "Pnma", "cell": {"a": 7.559, "b": 3.827, "c": 18.104}, "sites": [["Sc", "4c", 0.0025, 0.25, 0.0673], ["Sc", "4c", 0.0439, 0.25, 0.789], ["Sc", "4c", 0.1363, 0.25, 0.5478], ["Sc", "4c", 0.1445, 0.25, 0.3525], ["Ir", "4c", 0.254, 0.25, 0.9489], ["Te", "4c", 0.2615, 0.25, 0.191]]}}, "notes_on_the_results": {"notes": ["Through its 1 Te, Sc1 shares corners with 8 Sc (Sc–Te–Sc 64 to 140°). Through its 4 Te, Sc2 shares edges with 8 Sc, and corners with 16 Sc (Sc–Te–Sc 65 to 140°). Through their 2 Te, Sc3 and Sc4 each share edges with 2 Sc, and corners with 12 Sc (Sc–Te–Sc 64 to 145°). That count leaves out Ir.", "The relaxed crystal is itself among the listed phases, one from Alexandria.", "No lower state came from starting with parallel or opposed spins."]}, "run_times": {"relaxation_and_ground_state": ["The learned potential PET-MAD, first guess at the structure, which DFT may not use (24 atoms): 16 s on 4 vCPUs (AMD EPYC).", "r²SCAN single point, 2 runs (24 atoms): 61 s (64 k-points, light settings) and 2.6 min (20 k-points, spin-polarised) on 4 vCPUs (Intel Xeon).", "r²SCAN single point, 14 runs: from 20 s to 73 s (both of those: 24 atoms, 64 k-points, spin-polarised, light settings) on 16 vCPUs, summing to 8.1 min.", "r²SCAN relaxation (24 atoms, 100 k-points, 7 steps): 39 s on 16 vCPUs (AMD EPYC).", "r²SCAN single point with band energies (24 atoms, 100 k-points, bands at 118 k-points): 45 s on 16 vCPUs (AMD EPYC).", "r²SCAN single point with density of states (24 atoms, 32 k-points, 256-point k-mesh for the density of states): 19 s on 16 vCPUs (AMD EPYC).", "r²SCAN+SOC single point with density of states (24 atoms, 32 k-points, 256-point k-mesh for the density of states): 79 s on 16 vCPUs (AMD EPYC).", "Together these used 3.2 vCPU-hours."]}}